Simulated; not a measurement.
{"formula": "Sc6C3S2", "space_group": "C2/m", "property": "plasma frequency and Fermi velocity", "method": {"name": "r²SCAN", "program": "The DFT code and BoltzTraP2 26.3.1", "known_error": "In our tests on 28 metals, its plasma frequencies missed the measured ones by 13% in the median and were mostly too high, most of all in the magnets Fe and FeSn, at 1.7 and 2.6 times the measured."}, "notes": ["BoltzTraP2 interpolated the bands from 336 irreducible k-points. The sums over the Fermi surface are at 300 K, without spin–orbit coupling. The plasma frequency is Drude's, unscreened. All electrons are taken to have one mean free path λ, which isn't calculated. Correlations that make electrons heavier are left out.", "These are the figures of the magnetic order that is given, and can change much with that order."], "caution": "The crystal's structure or ground state is in some doubt; see the notes after the results.", "structure": {"cell": {"a": 5.908, "b": 10.226, "c": 6.244, "beta": 108.48}, "sites": [["Sc", "4i", 0.2598, 0, 0.8006], ["Sc", "8j", 0.2315, 0.1701, 0.2051], ["C", "2a", 0, 0, 0], ["C", "4g", 0, 0.3327, 0], ["S", "4h", 0, 0.1661, 0.5]], "relaxed_in": "r²SCAN", "starting_structure": "a calculated one from the Alexandria database"}, "values": {"plasma_frequency_eV": 2.2, "rms_fermi_velocity_1e5_m_per_s": 3.14, "resistivity_times_mean_free_path_1e-16_ohm_m2": 34.5, "lowest_plasma_frequency_eV": 2.05, "highest_plasma_frequency_eV": 2.48, "resistivity_times_mean_free_path_along_best_axis_1e-16_ohm_m2": 26.6, "resistivity_times_mean_free_path_along_worst_axis_1e-16_ohm_m2": 41.9, "spin_polarisation_of_current_percent": 11}, "ground_state": {"method": "r²SCAN", "program": "dft", "energy_above_hull_meV_per_atom": 0, "magnetic_order": "ferromagnetic", "kind_of_order_is_decided_in_this_method": false}, "notes_on_the_results": {"notes": ["The plasma frequency is 2.48 eV at 17° from the normal to the bc plane and 2.05 across that direction, with a root mean square of 2.20.", "The resistivity times λ is 26.6 × 10⁻¹⁶ Ω m² at 11° from [101], 39.0 at 8° from [10−1] and 41.9 along b, with a harmonic mean of 34.5.", "The mean plasma frequency is 1.64 eV for the majority spin and 1.47 eV for the minority spin, which add in squares. In these sums the two spins have 0.11 and 0.19 states per eV and atom, with root-mean-square velocities of 3.82 and 2.65 × 10⁵ m/s. With one relaxation time, the current's spin polarisation is 11%, in favour of the majority spin.", "The remaining notes are on the crystal's structure and ground state.", "The magnetic order is undecided, since a rougher run with opposed spins, which are slight within the atomic spheres, ended near or below parallel spins and wasn't followed up. DFT often gives a metal weak moments that the real one lacks, so this one's may not be real."]}, "run_times": {"this_property": ["r²SCAN single point with band energies, 3 runs (11 atoms, 567 k-points, spin-polarised): from 37 s (bands at 336 k-points) to 50 s (bands at 129 k-points) on 16 vCPUs (AMD EPYC), summing to 2.1 min.", "BoltzTraP2, band interpolation and Boltzmann transport, 2 runs (11 atoms, 7 bands): 3 s (129 irreducible k-points) and 3 s (336 irreducible k-points) on 4 vCPUs (AMD EPYC).", "Together these used 34 vCPU-minutes."]}}